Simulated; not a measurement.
{"formula": "Ca2Rh3Ir", "space_group": "R-3m", "property": "phonon-limited electrical resistivity", "method": {"name": "An attempt at harmonic phonons and their coupling to the electrons by linear response in r²SCAN, without spin–orbit coupling, and then at the Boltzmann equation, whose result our own script scales to the converged plasma energy", "program": "dft", "known_error": "In our tests it gave 0.35 to 1.6 times the measured resistivities of 37 compounds, and typically 0.85 times."}, "notes": ["Rh and Ir are ordered here on sites with like surroundings, over which a real sample may mix them at random. The resistivity is the ordered model's. Scattering by disorder is left out, and can far outweigh the phonons', so the disordered alloy's may be many times higher.", "The DFT code relaxed the crystal again in r²SCAN, where its volume is the same. Linear response gave its harmonic phonons and their coupling to the electrons, on a mesh that stands for a supercell 13 Å wide. The electrons' smearing of 0.4 eV, with which the phonons were calculated, can hide a weak charge-density wave. For the sums over the Fermi surface, the phonons and their coupling were interpolated onto a much denser mesh."], "caution": "Some of these results are doubtful; see the notes after them.", "structure": {"cell": {"a": 5.339, "c": 12.863}, "sites": [["Ca", "6c", 0, 0, 0.3742], ["Rh", "9d", 0.5, 0, 0.5], ["Ir", "3a", 0, 0, 0]], "relaxed_in": "r²SCAN", "starting_structure": "a calculated one from the Alexandria database"}, "values": {"resistivity_300K_microohm_cm": null}, "ground_state": {"method": "r²SCAN", "program": "dft", "energy_above_hull_meV_per_atom": 7, "magnetic_order": "ferromagnetic", "kind_of_order_is_decided_in_this_method": false}, "notes_on_the_results": {"notes": ["No value is given. The ground state has moments, which a run in PBEsol didn't keep, and this calculation is of the crystal without them.", "The run's numbers follow all the same. They may be far off.", "By the Boltzmann equation, phonons give a perfect crystal 94.9 μΩ cm at 300 K, as the inverse of its mean conductivity. It is 96.3 in the plane of a and b, and 92.2 along c.", "Carriers, in r²SCAN: a plasma energy of 4.42 eV, 1.01 states per eV per atom at the Fermi level, and a root mean square speed of 0.36 × 10⁶ m/s. The plasma energy is a root mean square over directions. It is 4.27 in the plane of a and b, and 4.69 along c. The density of states is averaged over much less than 0.1 eV, and a mean over that range differs from it.", "Scattering: λ = 1.93, and λ_tr = 1.60 with each collision counted by how much it turns the current. Half of λ_tr comes from phonons under 9.3 meV. The lifetime, by Drude's formula, is 2.65 fs.", "In μΩ cm, the resistivity is 1207 λ_tr over the square of the plasma energy in eV, times 0.98 for how fully 300 K excites the phonons, and times 0.97 for the rest: the current favours the states that scatter least, and the bands change within kT of the Fermi level. With only the temperature and the phonons' excitation changed, as in Ziman's formula, it rises by 0.344% per K at 300 K, and falls to 19.9 μΩ cm at 77 K, where that formula errs high. Half of the resistivity at 77 K comes from phonons under 8.9 meV.", "The mean free path, weighted by the current, is 2.21 nm. That is so short that a real crystal's resistivity would begin to saturate, below this value. A square wire 8 nm wide along c, the best of three directions at right angles, would have 109 μΩ cm, if its walls scatter every electron diffusely. Wires in other directions may differ: in our two tests on cubic metals, they gave up to 7% more in NiAl, and about twice as much in ReO₃.", "By Drude's formula, the resistivity is scaled from the plasma energy on the Fermi surface's mesh to the converged one. The mean free path isn't scaled, and its change with the mesh isn't given. With an eighth of the points on the mesh for the Fermi surface, the resistivity comes out 2% lower, and changes by up to 2% along single directions, and the wire's differs by 2%. The full mesh's density of states is within 3% of the converged one. The phonons' own mesh wasn't refined. At q = (0, 0, 1.5) and q = (0.5, 0, 0.5) in the reciprocal axes of the cell that is given, where a distortion would double the primitive cell, the phonons are merely interpolated, so an instability there could be missed.", "Its λ is over 1.3, and one so large is often overstated. In our test, three compounds with one got about two to four times the λ that measurements give. The resistivity rises with λ. Spin fluctuations are left out, and if they are strong here they would add to the resistivity. Spin–orbit coupling is left out, which may matter with Ir.", "The remaining notes are on the crystal's structure and ground state.", "The crystal lies 7 meV per atom above another structure of this formula, one built by analogy with a form of Ca₂IrAl₃, in space group P6_3/mmc.", "The magnetic order is undecided, since the lowest states are too close to rank with confidence. DFT often gives a metal weak moments that the real one lacks, so this one's may not be real."]}, "run_times": {"this_property": ["r²SCAN single point, 2 runs (6 atoms): 8 s (108 k-points) and 21 s (1,024 k-points) on 4 vCPUs (Intel Xeon).", "r²SCAN relaxation (6 atoms, 7×7×7 k-mesh, 4 steps): 17 s on 4 vCPUs (Intel Xeon).", "r²SCAN DFPT electron–phonon coupling with its ground state, Boltzmann resistivity and Eliashberg equations (6 atoms, 432 k-points, 16-point q-mesh, 8,192-point fine k- and q-mesh): 21 min on 60 vCPUs (Intel Xeon).", "Together these used 21 vCPU-hours."]}}